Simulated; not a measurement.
{"formula": "V2O3F3", "space_group": "P1", "property": "effective masses", "method": {"name": "r²SCAN+U without spin–orbit coupling or phonons, as the bare bands' conductivity masses, averaged over each edge's carriers at 300 K", "program": "The DFT code and BoltzTraP2 26.3.1"}, "notes": ["A carrier's mass is the harmonic mean over directions.", "The distance to the next band is the least at one k-point, among the states within 0.1 eV of the edge.", "The moments are held in their order, which a real crystal may have lost at 300 K. Another order, even of nearly the same energy, can halve or double a heavy mass.", "Values are capped at 50 mₑ. A heavier mass is only rough, and the interpolation's noise can make it far too light.", "These masses can depend strongly on the U, and with the same U two codes differed by a quarter in one of our tests. Real carriers in such a crystal may hop as small polarons, which are left out.", "The remaining notes are on the crystal's structure and ground state.", "r²SCAN+U can choose the wrong magnetic order, or give one to a crystal that really has none.", "A U can give moments to a compound with one d electron that really has none, as it does the metal SrVO₃, and VO₂, whose ions really pair."], "caution": "Some of these results are doubtful; see the notes after them.", "structure": {"cell": {"a": 5.11, "b": 5.175, "c": 5.269, "alpha": 60.15, "beta": 88.24, "gamma": 59.7}, "sites": [["V", "1a", 0, 0, 0], ["V", "1a", 0.4961, 0.9881, 0.5217], ["O", "1a", 0.146, 0.0537, 0.2204], ["O", "1a", 0.2335, 0.064, 0.7147], ["O", "1a", 0.7937, 0.9183, 0.7086], ["F", "1a", 0.3146, 0.4781, 0.2035], ["F", "1a", 0.6366, 0.4939, 0.7181], ["F", "1a", 0.7194, 0.8965, 0.2228]], "relaxed_in": "r²SCAN+U (U = 1 eV on V)", "starting_structure": "a calculated one from the Materials Project"}, "values": {"electron_mass_mₑ": 2.9, "electron_masses_by_direction_mₑ": {"at 3° from [101]": 2.4, "at 21° from [01−1]": 3.0, "at 23° from [1−10]": 3.4}, "electron_density_of_states_mass_mₑ": 4.0, "effective_density_of_conduction_states_at_300_K_per_cm3": 2e+20, "distance_to_the_next_conduction_band_of_its_spin_eV": 0.23, "hole_mass_mₑ": 5.4, "hole_masses_by_direction_mₑ": {"along [10−1]": 1.8, "at 6° from the normal to the ac plane": "over 50", "at 7° from [101]": "over 50"}, "hole_density_of_states_mass_mₑ": 16, "effective_density_of_valence_states_at_300_K_per_cm3": 1.6e+21, "distance_to_the_next_valence_band_of_its_spin_eV": 1.19}, "ground_state": {"method": "r²SCAN+U", "program": "dft", "energy_above_hull_meV_per_atom": 23, "magnetic_order": "antiferromagnetic"}, "notes_on_the_results": {"notes": ["Holes: 1.82 mₑ along [10−1], 460 at 6° from the normal to the ac plane and 760 at 7° from [101], with a harmonic mean of 5.41. Their density-of-states mass, with all bands and valleys, is 16.2 mₑ. At the edge's own wavevector, the next band of its spin lies 1.42 eV lower. Among the states within 0.1 eV of the edge, that vertical distance falls to about 1.19 eV.", "The gap of these bands, 1.50 eV, is well under HSE06's, 2.93, but HSE06 can overstate the gaps of such compounds, so either may be the nearer.", "The magnetic cell is twice as large as the crystal's primitive cell. That folds the bands, so the next band can be the same one, brought from another wavevector.", "The remaining notes are on the crystal's structure and ground state.", "Another structure of this formula, one from the Materials Project in space group P1 too but with its atoms arranged differently, lies 11 meV per atom below the crystal."], "on_the_method": {"known_error": "We have no test on magnets or on bands as narrow as its holes', whose masses depend strongly on the functional and the U, and whose real carriers often hop as small polarons."}}, "run_times": {"this_property": ["r²SCAN+U single point with band energies, 6 runs (16 atoms, 192 k-points, spin-polarised): from 19 s (bands at 1 k-point) to 68 s (bands at 320 k-points) on 16 vCPUs (AMD EPYC), summing to 4.2 min.", "BoltzTraP2, band interpolation and Boltzmann transport (16 atoms, 8 bands, 648 irreducible k-points): 9 s on 4 vCPUs (AMD EPYC).", "Together these used 67 vCPU-minutes."]}}